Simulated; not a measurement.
{"formula": "Ba3AlS4Br", "space_group": "Pnma", "property": "dielectric response", "method": {"name": "r²SCAN perturbation theory for the field, and r²SCAN+rVV10 finite displacements for the vibrations, at 0 K", "program": "dft", "known_error": "In our tests against measurements, in r²SCAN, electronic permittivities of main-group and closed-shell compounds were typically 4% too high (65 crystals), and static ones under 20 were 4% off (85, mostly measured at room temperature)."}, "notes": ["The indices and the reflectance, at normal incidence, hold well below the gap and above the vibrations, and the polarisability is by Clausius and Mossotti's relation. A single permittivity is a mean over directions, and the single index and the reflectance follow from the mean electronic permittivity. The principal indices are listed lowest first, and the birefringence is their spread.", "Tensors have x along a and y in the plane of a and b, and a Born tensor is that of the atom at its site's listed position, with a row for each direction of the field. An element's sites are numbered in the structure's order.", "The listed frequencies are harmonic, at Γ and transverse, with each degenerate set given once. Stability away from Γ wasn't calculated.", "The remaining notes are on the crystal's structure and ground state.", "The gap in r²SCAN+rVV10 is typically 20 to 30% too narrow, by our tests."], "values": {"static_permittivity": 12.4, "electronic_permittivity": 4.44, "ionic_permittivity": 7.95, "refractive_index": 2.11, "principal_refractive_indices": [2.089, 2.108, 2.126], "birefringence": 0.037, "reflectance_below_the_gap": 0.127, "electronic_polarisability_Å3_per_formula_unit": 32.1, "static_permittivity_tensor": [[13.7, 0, 0], [0, 11.0, 0], [0, 0, 12.4]], "electronic_permittivity_tensor": [[4.44, 0, 0], [0, 4.52, 0], [0, 0, 4.36]], "born_charges_e": [{"site": "Ba1", "mean": 2.76, "tensor": [[2.48, 0, -0.11], [0, 2.84, 0], [0.01, 0, 2.95]]}, {"site": "Ba2", "mean": 2.64, "tensor": [[2.71, 0.05, 0.24], [0.05, 2.78, 0.22], [0.21, 0.24, 2.44]]}, {"site": "Al", "mean": 2.35, "tensor": [[2.39, 0, 0.07], [0, 2.58, 0], [0.11, 0, 2.09]]}, {"site": "S1", "mean": -2.26, "tensor": [[-2.72, 0, 0.13], [0, -1.97, 0], [0.19, 0, -2.09]]}, {"site": "S2", "mean": -2.24, "tensor": [[-2.17, 0, -0.25], [0, -2.2, 0], [-0.27, 0, -2.35]]}, {"site": "S3", "mean": -2.24, "tensor": [[-2.0, -0.12, -0.04], [-0.15, -2.68, -0.32], [-0.04, -0.33, -2.05]]}, {"site": "Br", "mean": -1.41, "tensor": [[-1.4, 0, 0.14], [0, -1.45, 0], [0.08, 0, -1.39]]}], "infrared_active_frequencies_cm-1": [59, 60, 62, 63, 69, 76, 78, 80, 82, 94, 96, 100, 104, 110, 112, 113, 115, 120, 125, 133, 136, 136, 142, 150, 151, 176, 188, 202, 229, 230, 231, 241, 247, 377, 381, 447, 453, 459, 461, 489], "permittivity_that_each_adds": [0.21, 0.14, 0.0, 0.01, 0.69, 0.17, 0.0, 0.47, 0.14, 0.02, 0.12, 0.55, 0.9, 0.04, 0.35, 0.47, 0.03, 0.8, 0.07, 0.1, 0.19, 0.37, 0.0, 1.01, 0.24, 0.13, 0.1, 0.05, 0.02, 0.04, 0.03, 0.03, 0.0, 0.0, 0.0, 0.15, 0.03, 0.09, 0.0, 0.16], "other_optical_frequencies_cm-1": [46, 48, 49, 53, 54, 58, 63, 65, 65, 65, 68, 71, 75, 76, 76, 77, 78, 83, 85, 87, 91, 94, 96, 96, 97, 98, 98, 103, 104, 107, 111, 115, 122, 122, 125, 133, 136, 143, 148, 150, 156, 157, 159, 160, 181, 187, 188, 188, 199, 222, 229, 233, 235, 236, 238, 247, 382, 382, 446, 448, 449, 474, 489, 498, 499], "highest_polar_longitudinal_frequency_cm-1": 517}, "structure": {"cell": {"a": 12.35, "b": 9.621, "c": 8.473}, "sites": [["Ba", "4c", 0.0261, 0.25, 0.0864], ["Ba", "8d", 0.164, 0.0213, 0.5897], ["Al", "4c", 0.3945, 0.25, 0.8102], ["S", "4c", 0.2167, 0.25, 0.8621], ["S", "4c", 0.4915, 0.25, 0.0338], ["S", "8d", 0.0714, 0.5514, 0.1881], ["Br", "4c", 0.2673, 0.25, 0.33]], "relaxed_in": "r²SCAN+rVV10", "starting_structure": "a measured one from the Crystallography Open Database"}, "ground_state": {"method": "r²SCAN+rVV10", "program": "dft", "energy_above_hull_meV_per_atom": 0, "magnetic_order": "none"}, "notes_on_the_results": {"notes": ["Of the 7.95 that the ions add to the mean permittivity, 1.01 comes from the vibration at 150 cm⁻¹ (kinetic energy 75% S and 20% Ba), 0.90 from that at 104 cm⁻¹ (44% Ba, 41% Br and 12% S) and 0.80 from that at 120 cm⁻¹ (67% Ba and 21% S). The lowest vibration that adds 0.1 or more is at 59 cm⁻¹ (64% Ba and 27% S), and adds 0.21. The polar vibrations' mean frequency, weighted by what each adds and taken over inverse squares, is 102 cm⁻¹.", "The lowest optical vibration's kinetic energy is 76% Ba and 23% S, and the highest one's 63% Al and 37% S.", "The structure's symmetry forbids piezoelectricity."]}, "run_times": {"this_property": ["r²SCAN+rVV10 finite-difference Γ-point phonons with their ground state (36 atoms, 12 k-points): 4.8 min on 16 vCPUs (Intel Xeon).", "r²SCAN DFPT permittivity and Born charges with their ground state (36 atoms, 12 k-points, further k-points of its own for the field's response): 40 s on 16 vCPUs (Intel Xeon).", "Together these used 88 vCPU-minutes."]}}